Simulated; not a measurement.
{"formula": "Li2PaIrO6", "space_group": "R-3", "property": "electric field gradients and quadrupole couplings", "method": {"name": "r²SCAN", "program": "dft", "known_error": "These runs use the DFT code's usual PAW data, as the ground state did."}, "notes": ["The gradients are for atoms at rest. Vzz is the tensor's principal value of largest size. A coupling is the size of eQVzz/h, for the isotope's tabulated quadrupole moment Q (Stone, IAEA, INDC(NDS)-0833, 2021).", "Spin–orbit coupling is left out, which can move the gradients at and beside Pa and Ir. In our tests it moved some heavy elements' by next to nothing, and Bi's in Bi₂Se₃ by over half.", "The gradient at Ir depends on how its open d shell is filled, which spin–orbit coupling, left out here, can change. In our tests on four salts of Fe with nearly degenerate d orbitals, the splittings were mostly 1.6 to 3 times too large.", "The remaining notes are on the crystal's structure and ground state.", "Few compounds of Pa have been made, so a missing competing phase is likelier than usual.", "The magnetic orders were compared without spin–orbit coupling, which is strong on Ir, and can change which is lowest.", "r²SCAN can choose the wrong magnetic order, or give one to a crystal that really has none."], "caution": "The crystal's structure or ground state is in some doubt; see the notes after the results.", "structure": {"cell": {"a": 5.147, "c": 15.099}, "sites": [["Li", "6c", 0, 0, 0.2031], ["Pa", "3a", 0, 0, 0], ["Ir", "3b", 0, 0, 0.5], ["O", "18f", 0.0078, 0.3692, 0.2407]], "relaxed_in": "r²SCAN", "starting_structure": "a calculated one from the Alexandria database"}, "values": {"sites": {"Li": {"Vzz_1e21_V_per_m2": 0.145, "asymmetry": 0.19, "isotope": "7Li", "quadrupole_coupling_size_MHz": 0.14, "highest_NQR_line_MHz": 0.07}, "Pa": {"Vzz_1e21_V_per_m2": null}, "Ir": {"Vzz_1e21_V_per_m2": 20.3, "asymmetry": 0.13, "Vzz_axis": "at 24° to its shortest bond (to O)", "isotope": "191Ir", "quadrupole_coupling_size_MHz": 401, "highest_NQR_line_MHz": 201}, "O": {"Vzz_1e21_V_per_m2": 8.33, "asymmetry": 0.25, "isotope": "17O", "quadrupole_coupling_size_MHz": 5.16, "highest_NQR_line_MHz": 1.53}}}, "ground_state": {"method": "r²SCAN", "program": "dft", "energy_above_hull_meV_per_atom": 71, "magnetic_order": "antiferromagnetic"}, "notes_on_the_results": {"notes": ["In 10²¹ V/m², Vzz comes out as −58.5 (asymmetry 0.35) at Pa. That isn't given as a value, since the f shell may be partly filled, and this calculation can't be relied on for which of its orbitals are filled.", "By Löwdin's projections in the DFT code, Ir's d orbitals hold 6.73 electrons, and dxy + dx²−y² − (dxz + dyz)/2 − dz² is +0.43, with z along the axis of Vzz. These counts move charge from anions to cations, so they compare only between sites with like neighbours, and to about 0.03 electron. A positive imbalance makes Vzz more positive, but uneven p orbitals, which aren't counted, often outweigh it.", "The gradient at Ir is less sure than the known error says.", "The gradients are those of the magnetic state, whose order, uneven filling of the orbitals or slight distortion can give a site a gradient or an asymmetry that the structure's symmetry forbids. Where it makes a site's atoms differ, the largest is given. Vzz runs from +6.09 to +8.33 at O. An NQR line leaves out the hyperfine field of that order, which would split it.", "The remaining notes are on the crystal's structure and ground state.", "In its magnetic order, a distortion strains the crystal by up to 0.7% and shifts atoms by up to 0.05 Å, which is averaged out in the structure that is given.", "Without a U, the gap in r²SCAN of a compound with moments on an open d shell can be several times too narrow.", "We don't give the band gap with spin–orbit coupling, which is in doubt."]}, "run_times": {"this_property": ["r²SCAN single point with electric field gradients (20 atoms, 256 k-points, spin-polarised): 82 s on 16 vCPUs (Intel Xeon).", "r²SCAN single point (20 atoms, 256 k-points, spin-polarised): 24 s on 16 vCPUs (AMD EPYC).", "Together these used 28 vCPU-minutes."]}}